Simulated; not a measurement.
{"formula": "SrScBi2", "space_group": "R-3m", "property": "electric field gradients and quadrupole couplings", "method": {"name": "r²SCAN+rVV10", "program": "dft", "known_error": "In our tests on 74 crystals, 83 quadrupole couplings of various elements lay typically 10% from the measured ones, and within 25% four times in five, though small ones can be far off."}, "notes": ["The gradients are for atoms at rest. Vzz is the tensor's principal value of largest size. A coupling is the size of eQVzz/h, for the isotope's tabulated quadrupole moment Q (Stone, IAEA, INDC(NDS)-0833, 2021, and for Bi arXiv:2503.19488). The gradients are calculated with harder PAW data than usual, which can change the gradients at elements other than Bi by about a tenth.", "Spin–orbit coupling is left out, which can move the gradients at and beside Bi. In our tests it moved some heavy elements' by next to nothing, and Bi's in Bi₂Se₃ by over half."], "caution": "Some of these results are doubtful; see the notes after them.", "structure": {"cell": {"a": 4.449, "c": 22.616}, "sites": [["Sr", "3a", 0, 0, 0], ["Sc", "3b", 0, 0, 0.5], ["Bi", "6c", 0, 0, 0.2365]], "relaxed_in": "r²SCAN+rVV10", "starting_structure": "a calculated one from the Alexandria database"}, "values": {"sites": {"Sr": {"Vzz_1e21_V_per_m2": -0.45, "asymmetry": 0.0, "isotope": "87Sr", "quadrupole_coupling_size_MHz": 3.35, "highest_NQR_line_MHz": 0.559}, "Sc": {"Vzz_1e21_V_per_m2": 0.2, "asymmetry": 0.0, "isotope": "45Sc", "quadrupole_coupling_size_MHz": 1.06, "highest_NQR_line_MHz": 0.228}, "Bi": {"Vzz_1e21_V_per_m2": 1.16, "asymmetry": 0.0, "Vzz_axis": "along c", "isotope": "209Bi", "quadrupole_coupling_size_MHz": 11.8, "highest_NQR_line_MHz": 1.97}}}, "ground_state": {"method": "r²SCAN+rVV10", "program": "dft", "energy_above_hull_meV_per_atom": 85, "magnetic_order": "none"}, "notes_on_the_results": {"notes": ["At Bi, a coarser mesh of k-points changes the gradient by 7%.", "By Löwdin's projections, Bi's p orbital along the axis of Vzz holds 1.29 electrons, and the two across it 1.29 each on average. These counts move charge from anions to cations, so they compare only between sites with like neighbours, and to about 0.03 electron. In our tests an imbalance of under 0.2 electron followed the gradient poorly.", "At Sr and Sc, a coarser mesh of k-points may change the gradient by up to a quarter, or by 0.04 × 10²¹ V/m² where it is small."]}, "run_times": {"this_property": ["r²SCAN+rVV10 single point with electric field gradients, 2 runs (4 atoms, 800 eV cutoff): 19 s (2,916 k-points) and 36 s (8,788 k-points) on 16 vCPUs (AMD EPYC).", "r²SCAN+rVV10 single point (4 atoms, 1,728 k-points): 22 s on 4 vCPUs (AMD EPYC).", "Together these used 16 vCPU-minutes."]}}